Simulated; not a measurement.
{"formula": "Ba2MgAg3Zn4", "space_group": "P-4m2", "property": "plasma frequency and Fermi velocity", "method": {"name": "r²SCAN", "program": "The DFT code and BoltzTraP2 26.3.1", "known_error": "In our tests on 28 metals, its plasma frequencies missed the measured ones by 13% in the median and were mostly too high, most of all in the magnets Fe and FeSn, at 1.7 and 2.6 times the measured."}, "notes": ["BoltzTraP2 interpolated the bands from 234 irreducible k-points. The sums over the Fermi surface are at 300 K, without spin–orbit coupling. The plasma frequency is Drude's, unscreened. All electrons are taken to have one mean free path λ, which isn't calculated. Correlations that make electrons heavier are left out."], "structure": {"cell": {"a": 4.51, "c": 11.689}, "sites": [["Ba", "2g", 0, 0.5, 0.26], ["Mg", "1a", 0, 0, 0], ["Ag", "1b", 0.5, 0.5, 0], ["Ag", "2g", 0, 0.5, 0.6225], ["Zn", "1c", 0.5, 0.5, 0.5], ["Zn", "1d", 0, 0, 0.5], ["Zn", "2g", 0, 0.5, 0.8612]], "relaxed_in": "r²SCAN", "starting_structure": "a calculated one from the Alexandria database"}, "values": {"plasma_frequency_eV": 4.51, "rms_fermi_velocity_1e5_m_per_s": 6.14, "resistivity_times_mean_free_path_1e-16_ohm_m2": 15.9, "lowest_plasma_frequency_eV": 3.42, "highest_plasma_frequency_eV": 4.97, "resistivity_times_mean_free_path_along_best_axis_1e-16_ohm_m2": 13.2, "resistivity_times_mean_free_path_along_worst_axis_1e-16_ohm_m2": 27.2}, "ground_state": {"method": "r²SCAN", "program": "dft", "energy_above_hull_meV_per_atom": 85, "magnetic_order": "none"}, "notes_on_the_results": {"notes": ["The plasma frequency is 4.97 eV in the ab plane and 3.42 along c, with a root mean square of 4.51. On their own k-mesh, these sums have 0.49 states per eV and atom at the Fermi level.", "The resistivity times λ is 13.2 × 10⁻¹⁶ Ω m² in the ab plane and 27.2 along c, with a harmonic mean of 15.9."]}, "run_times": {"this_property": ["r²SCAN single point with band energies (10 atoms, 196 k-points, bands at 42 k-points): 24 s on 4 vCPUs (AMD EPYC).", "r²SCAN single point with band energies, 4 runs (10 atoms, 196 k-points): from 16 s (bands at 234 k-points) to 44 s (bands at 320 k-points) on 16 vCPUs (AMD EPYC), summing to 1.7 min.", "BoltzTraP2, band interpolation and Boltzmann transport, 3 runs (10 atoms): from 6 s (9 bands, 42 irreducible k-points) to 8 s (10 bands, 234 irreducible k-points) on 4 vCPUs (AMD EPYC), summing to 21 s.", "Together these used 30 vCPU-minutes."]}}